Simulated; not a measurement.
{"formula": "LaRh3As", "space_group": "I4mm", "property": "optical response and colour of a metal", "method": {"name": "r²SCAN", "program": "dft", "known_error": "In our tests on 21 metals, its reflectance near 633 nm missed the measured one by 4 percentage points in the median, but by 19 to 28 in copper, TiN and AuAl₂, and in an earlier test by 38 in VN."}, "notes": ["The spectrum is that of independent particles, without local fields or spin–orbit coupling. The free electrons' damping isn't calculated, but taken as 0.1 eV. The transitions between bands are smeared by 0.1 eV, and their lifetimes, which would smooth peaks and dips, are left out.", "A reflectance is a flat surface's at normal incidence, and the colour is that of its mirror reflection in daylight. They and ε are means over polarisations. The film is free-standing and has that mean ε, and the sunlight is AM1.5G. The sphere is far smaller than the wavelength, and a value for a range is a mean over photon energy.", "r²SCAN misplaces the f levels of La, so the transitions from or to them are unreliable.", "The lowest plasmon is taken as the first energy at which ε₁ rises through zero with an ε₂ under 2, or under 5 if that zero is sharp. The strongest peak of energy loss can lie far higher. Over 8 eV ε₁ often grazes zero, so the plasmon can be many eV wide, and another zero could have counted. Its energy hasn't been tested against measurement."], "values": {"unscreened_plasma_energy_of_free_electrons_eV": 3.21, "least_unscreened_plasma_energy_over_polarisations_eV": 3.09, "polarisation_of_plasmon_and_onset": "along c", "lowest_plasmon_eV": 8.7, "interband_onset_eV": null, "reflectance_percent": {"450 nm": 52, "550 nm": 54, "633 nm": 55, "650 nm": 55}, "permittivity_at_633_nm": {"ε1": 0.23, "ε2": 22}, "interband_ε2": {"0.5 eV": 54, "0.75 eV": 51, "1 eV": 34, "1.25 eV": 44, "1.5 eV": 32, "2 eV": 21, "3 eV": 16, "5 eV": 6.7}, "colour_CIELAB": {"L*": 78, "a*": -1, "b*": 2, "C*": 2}, "sunlight_absorbed_by_an_opaque_piece_percent": 42, "daylight_through_a_10_nm_film_percent": 21, "width_of_hyperbolic_range_eV": 0.0, "absorption_of_a_small_sphere_in_water_um2_per_um3": {"400 to 700 nm": 14, "700 to 1350 nm": 4.2}, "mean_interband_ε2_from_800_to_2500_nm": 43}, "structure": {"cell": {"a": 4.112, "c": 10.771}, "sites": [["La", "2a", 0, 0, 0], ["Rh", "2a", 0, 0, 0.421], ["Rh", "4b", 0, 0.5, 0.2551], ["As", "2a", 0, 0, 0.6394]], "relaxed_in": "r²SCAN", "starting_structure": "a guess, made by putting other elements into another crystal's structure, and relaxing or resizing it with learned potentials"}, "ground_state": {"method": "r²SCAN", "program": "dft", "energy_above_hull_meV_per_atom": 15, "magnetic_order": "none"}, "notes_on_the_results": {"notes": ["The free electrons' plasma energy is 3.21 eV (3.1 across c and 3.4 along c). The plasmon is given for light polarised along c, where the crystal conducts best. That polarisation's ε₁ first rises through zero at 0.37 eV, but with an ε₂ of 75 that is too damped to count as a plasmon. The lowest zero that is sharp, or has little loss, is the plasmon at 8.70 eV.", "Up to 8 eV, the mean ε₂ of the transitions between bands has a local peak of 55 at 0.6 eV. For light polarised along c, the ε₂ of the transitions between bands is already over 1 at 0.3 eV, the lowest energy that is looked at, so no onset is given. A clear window, in which it stays under 1 just above the plasmon, is looked for only where the plasmon lies under 5 eV.", "At 633 nm, by axis, ε is 1.0 + 23i across c and −1.3 + 19i along c.", "The absorption of a small sphere of it in water has no strong, clear peak between 0.5 and 5 eV, but rises to 69 μm² per μm³ by 5 eV. The sphere's plasmon needs ε₁ near −3.5 and a small ε₂.", "From 5.54 eV to 6.10 eV, ε₁ is negative for one polarisation and positive for another, and that is the widest of several such stretches. But to count as hyperbolic it has to be larger in size than ε₂ in both, and no such range is 0.05 eV wide. Within that stretch it comes nearest at 5.83 eV, where ε is −0.96 + 7.0i across c and 0.91 + 7.0i along c."]}, "run_times": {"this_property": ["r²SCAN single point with independent-particle optics (5 atoms, 800 k-points, 400-point k-mesh for the optics, 94 bands, k·p interpolation between the k-points): 77 s on 4 vCPUs (AMD EPYC)."]}}